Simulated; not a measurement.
{"formula": "CsRbOsF6", "space_group": "P312", "property": "a calculation that gave no result", "of": {"calculation": "magnetocrystalline anisotropy", "settings": {"functional": "r2SCAN", "self-consistent": false}}, "method": {"name": "magnetocrystalline anisotropy, for the crystal as relaxed in r²SCAN", "program": "dft"}, "notes": ["The remaining notes are on the crystal's structure and ground state.", "The magnetic orders were compared without spin–orbit coupling, which is strong on Os, and can change which is lowest.", "r²SCAN can choose the wrong magnetic order, or give one to a crystal that really has none."], "caution": "The crystal's structure or ground state is in some doubt; see the notes after the results.", "structure": {"cell": {"a": 6.516, "c": 5.696}, "sites": [["Cs", "1a", 0, 0, 0], ["Rb", "1d", "1/3", "2/3", 0.5], ["Os", "1f", "2/3", "1/3", 0.5], ["F", "6l", 0.4206, 0.0889, 0.6978]], "relaxed_in": "r²SCAN", "starting_structure": "a calculated one from the Alexandria database"}, "ground_state": {"method": "r²SCAN", "program": "dft", "energy_above_hull_meV_per_atom": 67, "magnetic_order": "ferromagnetic", "kind_of_order_is_decided_in_this_method": false}, "notes_on_the_results": {"notes": ["The anisotropy is not settled, since second variation couldn't be solved, and self-consistent runs alone aren't made for an order of so low a symmetry. The finest k-mesh has 64 points, with a smearing of 0.05 eV.", "The remaining notes are on the crystal's structure and ground state.", "The magnetic order is undecided, since the lowest states are too close to rank with confidence.", "A distortion to a lower symmetry strains the crystal by up to 0.6% and shifts atoms by up to 0.05 Å, which is averaged out in the structure that is given.", "Without a U, the gap in r²SCAN of a compound with moments on an open d shell can be several times too narrow.", "By the formula's charges, its Os has four 5d electrons, and in an octahedron spin–orbit coupling usually leaves such an ion with no moment (J = 0). So the real crystal may well have no moments on Os, and no order of them. In our tests K₂OsBr₆ and Ba₂YIrO₆ kept their moments even with the coupling, though both are really non-magnetic (Warzanowski et al., doi:10.1103/PhysRevB.108.125120, 2023; and Hammerath et al., arXiv:1707.06027, 2017)."]}, "run_times": {"this_calculation": ["r²SCAN single point with force-theorem magnetic anisotropy, stopped by an error (9 atoms, 64 k-points, spin-polarised): 38 s on 16 vCPUs (Intel Xeon).", "r²SCAN single point (9 atoms, 64 k-points, spin-polarised): 38 s on 4 vCPUs (Intel Xeon).", "pymatgen, Ewald sums of magnetic dipoles: 1 s on 4 vCPUs (Intel Xeon).", "Together these used 13 vCPU-minutes."]}}